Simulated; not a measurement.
{"formula": "Li2YSbS4", "space_group": "Imma", "property": "effective masses", "method": {"name": "r²SCAN without spin–orbit coupling or phonons, as the bare bands' conductivity masses, averaged over each edge's carriers at 300 K", "program": "The DFT code and BoltzTraP2 26.3.1", "known_error": "In our tests against HSE06 with spin–orbit coupling, r²SCAN's mean masses were 8% off for the electrons of 12 semiconductors and 13% off for the holes of nine, which were mostly too light."}, "notes": ["A carrier's mass is the harmonic mean over directions.", "The distance to the next band is the least at one k-point, among the states within 0.1 eV of the edge.", "Spin–orbit coupling on its heavy atoms can change the masses markedly.", "Coordinates of k are in the reciprocal axes of the conventional cell.", "The remaining notes are on the crystal's structure and ground state.", "The gap in r²SCAN is typically 20 to 30% too narrow, by our tests."], "structure": {"cell": {"a": 7.7, "b": 7.77, "c": 11.02}, "sites": [["Li", "4a", 0, 0, 0], ["Li", "4c", 0.25, 0.25, 0.25], ["Y", "4b", 0, 0, 0.5], ["Sb", "4d", 0.25, 0.25, 0.75], ["S", "8h", 0, 0.0027, 0.2513], ["S", "8i", 0.2502, 0.25, 0.9985]], "relaxed_in": "r²SCAN", "starting_structure": "a calculated one from the Alexandria database"}, "values": {"electron_mass_mₑ": 0.46, "electron_masses_by_direction_mₑ": {"along a": 0.23, "along c": 0.72, "along b": 1.1}, "electron_density_of_states_mass_mₑ": 1.3, "effective_density_of_conduction_states_at_300_K_per_cm3": 3.7e+19, "conduction_bottom_at": "zone-boundary point k = (0, 0.5, 0.5)", "distance_to_the_next_conduction_band_eV": 0.0, "hole_mass_mₑ": 0.47, "hole_masses_by_direction_mₑ": {"along c": 0.27, "along b": 0.58, "along a": 1.1}, "hole_density_of_states_mass_mₑ": 0.54, "effective_density_of_valence_states_at_300_K_per_cm3": 1e+19, "valence_top_at": "zone-boundary point k = (0, 0, 1)", "distance_to_the_next_valence_band_eV": 0.07}, "ground_state": {"method": "r²SCAN", "program": "dft", "energy_above_hull_meV_per_atom": 32, "magnetic_order": "none"}, "run_times": {"this_property": ["r²SCAN single point with band energies (16 atoms, 3×3×3 k-mesh, bands at 38 k-points): 16 s on 4 vCPUs (Intel Xeon).", "r²SCAN single point with band energies, 5 runs (16 atoms, 3×3×3 k-mesh): from 7 s (bands at 253 k-points) to 23 s (bands at 320 k-points) on 16 vCPUs, summing to 84 s.", "BoltzTraP2, band interpolation and Boltzmann transport (16 atoms, 7 bands, 750 irreducible k-points): 16 s on 4 vCPUs (Intel Xeon).", "Together these used 25 vCPU-minutes."]}}